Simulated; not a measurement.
{"formula": "LiPdH2F8", "space_group": "P-1", "property": "Bader charges", "method": {"name": "r²SCAN+rVV10, with Bader's analysis of the density", "program": "our DFT code", "known_error": "In our tests on over 100 crystals, our DFT code's and VASP's mean charges of an element differed by 0.01 e in the median, and by about 0.3 e at most, in perchlorates, where our DFT code's match a calculation with all the electrons."}, "notes": ["Sites are numbered by element in the order of the structure's list, and are given only where an element's atoms differ by 0.05 e or more.", "A Bader charge is not an oxidation state: in a salt it's usually smaller, and in an alloy it also counts how the atoms share the space.", "Our own script averages the atoms' charges, and gives any maximum of the density on a bond between two like atoms of a non-metal or metalloid to those atoms.", "The remaining notes are on the crystal's structure and ground state.", "Without a U, the gap in r²SCAN+rVV10 of a compound with moments on an open d shell can be several times too narrow.", "r²SCAN+rVV10 can choose the wrong magnetic order, or give one to a crystal that really has none."], "caution": "The crystal's structure or ground state is in some doubt; see the notes after the results.", "values": {"mean_charges_e": {"Li": 0.92, "Pd": 2.07, "H": 0.76, "F": -0.56}, "charges_of_unlike_sites_e": {"F1": -0.57, "F2": -0.49, "F3": -0.42, "F4": -0.77}, "mean_basin_volumes_Å3": {"Li": 3.0, "Pd": 9.7, "H": 1.1, "F": 14.1}}, "structure": {"cell": {"a": 4.465, "b": 4.8, "c": 6.017, "alpha": 81.35, "beta": 89.01, "gamma": 89.14}, "sites": [["Li", "1a", 0, 0, 0], ["Pd", "1b", 0, 0, 0.5], ["H", "2i", 0.2534, 0.4961, 0.8522], ["F", "2i", 0.2344, 0.8225, 0.7463], ["F", "2i", 0.2329, 0.8602, 0.2786], ["F", "2i", 0.2346, 0.3192, 0.474], ["F", "2i", 0.2587, 0.3233, 0.9528]], "relaxed_in": "r²SCAN+rVV10", "starting_structure": "a calculated one from the Alexandria database"}, "ground_state": {"method": "r²SCAN+rVV10", "program": "our DFT code", "energy_above_hull_meV_per_atom": 27, "magnetic_order": "ferromagnetic", "kind_of_order_is_decided_in_this_method": false}, "notes_on_the_results": {"notes": ["The remaining notes are on the crystal's structure and ground state.", "The magnetic order is undecided, since the lowest states are too close to rank with confidence."]}, "run_times": {"this_property": ["Our DFT code, r²SCAN+rVV10 single point with Bader charges (12 atoms, 320 k-points, spin-polarised): 49 s on 16 vCPUs (Intel Xeon)."]}}